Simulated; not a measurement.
{"formula": "CdBeSe2", "space_group": "Pmc2_1", "property": "piezoelectric response", "method": {"name": "r²SCAN, from the Berry phases and stresses of strained cells, the Born charges and the vibrations at Γ, at 0 K", "program": "dft", "known_error": "In our tests of r²SCAN on three crystals like wurtzite, d₃₃ was 2 to 20% from the measured one, and a soft crystal's coefficients, or those whose electrons' and atoms' parts largely cancel, can be much further off."}, "notes": ["The coefficients are the independent ones of one domain, in Voigt's notation, with x along a and y in the plane of a and b. e is for a held strain, and d for a free crystal. Both change sign in the inverted crystal.", "The remaining notes are on the crystal's structure and ground state.", "The gap in r²SCAN is typically 20 to 30% too narrow, by our tests."], "caution": "Some of these results are doubtful; see the notes after them.", "values": {"largest_longitudinal_e_C_per_m2": 0.1, "largest_longitudinal_d_pC_per_N": 1.6, "largest_shear_d_pC_per_N": 3.4, "size_of_hydrostatic_d_pC_per_N": 0.6, "largest_longitudinal_g_mV_m_per_N": 20.3, "largest_thickness_coupling_k2_percent": 0.1, "largest_shear_thickness_coupling_k2_percent": 0.4, "largest_clamped_film_e31f_C_per_m2": 0.16, "largest_harvesting_figure_GPa": 0.32, "e_C_per_m2": {"e15": -0.08, "e24": -0.09, "e31": -0.07, "e32": -0.13, "e33": 0.1}, "d_pC_per_N": {"d15": -3.4, "d24": -3.3, "d31": -0.6, "d32": -1.6, "d33": 1.5}, "elastic_constants_GPa": {"C11": 93.7, "C12": 42.9, "C13": 32.6, "C22": 110, "C23": 44.6, "C33": 124, "C44": 25.8, "C55": 22.9, "C66": 22.0}}, "structure": {"cell": {"a": 3.898, "b": 7.02, "c": 6.548}, "sites": [["Cd", "2a", 0, 0.1741, 0], ["Be", "2b", 0.5, 0.3448, 0.4937], ["Se", "2a", 0, 0.1921, 0.4025], ["Se", "2b", 0.5, 0.3738, 0.8363]], "relaxed_in": "r²SCAN", "starting_structure": "a calculated one from the Alexandria database"}, "ground_state": {"method": "r²SCAN", "program": "dft", "energy_above_hull_meV_per_atom": 53, "magnetic_order": "none"}, "notes_on_the_results": {"notes": ["The longitudinal e is largest in size along (x, y, z) = (0.00, 0.87, 0.50), at −0.10 C/m². Of that, +0.33 comes from the electrons with the atoms held, and −0.43 from the atoms' shifts.", "A plate's most nearly longitudinal thickness vibration has a coupling k² of up to 0.1%, with the plate's normal along (x, y, z) = (0.00, 0.86, 0.50). Along it, the static permittivity with the cell held is 9.1, and the stiffness against stretching is 106 GPa. A shear thickness vibration's k² is up to 0.4%, with the normal along (x, y, z) = (0.00, 0.51, 0.86). Its motion is along (x, y, z) = (0.00, 0.90, −0.43), with an e of 0.11 C/m² in size and a stiffness at zero field of 33.3 GPa. The static permittivity along that normal is 9.4.", "In a film that its substrate holds in the plane, the transverse coefficient e₃₁,f, which is the charge on its faces for a stretch in the plane, is up to 0.16 C/m² in size, with the film's normal along c. With that normal, e₃₁,f is −0.16 C/m² for a stretch along (x, y, z) = (0.00, 1.00, 0.00), against −0.10 for one across that. Of the −0.16, +0.64 comes from the electrons with the atoms held, and −0.80 from the atoms' shifts, to which the vibration at 112 cm⁻¹ (59% Se and 35% Cd, by kinetic energy) gives −0.47. The harvesting figure e₃₁,f²/ε is up to 0.32 GPa, with the normal along c, where the film's relative permittivity is 9.5.", "In size, the largest longitudinal d is 1.6 pC/N, along (x, y, z) = (0.00, 0.86, 0.50). The largest voltage coefficient g of a plate with electrodes on its faces, which is d over the free crystal's permittivity, both along its normal, is 20.3 mV m/N, along (x, y, z) = (0.00, 0.87, 0.50). The largest shear coefficient of any cut is 3.4 pC/N in size, with the field along a, and the shear in a plane that contains the field. The hydrostatic coefficient, which is the polarisation that an equal pressure on all sides gives, is 0.6 pC/N in size. For a field along the polar axis, in whichever sense gives the larger result, the least of the three principal strain coefficients is −1.5 pC/N.", "The electrons' and the atoms' parts largely cancel, so e and the figures that follow from it are rough."]}, "run_times": {"this_property": ["r²SCAN DFPT Γ-point phonons, permittivity and Born charges with their ground state (8 atoms, 90 k-points, further k-points of its own for the field's response): 65 s on 16 vCPUs (Intel Xeon).", "r²SCAN single point with Berry-phase polarisation, 7 runs (8 atoms, 112 k-points): 16 to 30 s each on 4 vCPUs (Intel Xeon), summing to 2.6 min.", "Together these used 28 vCPU-minutes."]}}